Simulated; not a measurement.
{"formula": "Ba3Au2Zn", "space_group": "Pnma", "property": "Bader charges", "method": {"name": "r²SCAN, with Bader's analysis of the density", "program": "our DFT code", "known_error": "In our tests on over 100 crystals, our DFT code's and VASP's mean charges of an element differed by 0.01 e in the median, and by about 0.3 e at most, in perchlorates, where our DFT code's match a calculation with all the electrons."}, "notes": ["Sites are numbered by element in the order of the structure's list, and are given only where an element's atoms differ by 0.05 e or more.", "A Bader charge is not an oxidation state: in a salt it's usually smaller, and in an alloy it also counts how the atoms share the space.", "Our own script averages the atoms' charges, and gives any maximum of the density on a bond between two like atoms of a non-metal or metalloid to those atoms.", "Electrons between the atoms, as in an electride, count as an atom's unless the density has a maximum there.", "The values leave out spin–orbit coupling."], "structure": {"cell": {"a": 13.182, "b": 4.56, "c": 13.851}, "sites": [["Ba", "4c", 0.0576, 0.25, 0.1214], ["Ba", "4c", 0.2071, 0.25, 0.8071], ["Ba", "4c", 0.3727, 0.25, 0.0567], ["Au", "4c", 0.3053, 0.25, 0.4801], ["Au", "4c", 0.4726, 0.25, 0.8142], ["Zn", "4c", 0.1158, 0.25, 0.3627]], "relaxed_in": "r²SCAN", "starting_structure": "a calculated one from the Alexandria database"}, "values": {"mean_charges_e": {"Ba": 1.11, "Au": -1.49, "Zn": -0.36}, "charges_of_unlike_sites_e": {"Ba1": 1.14, "Ba2": 1.06, "Ba3": 1.13, "Au1": -1.54, "Au2": -1.43}, "mean_basin_volumes_Å3": {"Ba": 33.1, "Au": 41.8, "Zn": 25.1}}, "ground_state": {"method": "r²SCAN", "program": "our DFT code", "energy_above_hull_meV_per_atom": 16, "magnetic_order": "none"}, "run_times": {"this_property": ["Our DFT code, r²SCAN single point with Bader charges (24 atoms, 108 k-points): 28 s on 16 vCPUs (AMD EPYC)."]}}